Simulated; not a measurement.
{"formula": "SrPdZn6", "space_group": "P4/mmm", "property": "electric field gradients and quadrupole couplings", "method": {"name": "r²SCAN", "program": "our DFT code", "known_error": "In our tests on 74 crystals, 83 quadrupole couplings of various elements lay typically 10% from the measured ones, and within 25% four times in five, though small ones can be far off."}, "notes": ["The gradients are for atoms at rest. Vzz is the tensor's principal value of largest size. A coupling is the size of eQVzz/h, for the isotope's tabulated quadrupole moment Q (Stone, IAEA, INDC(NDS)-0833, 2021). A site's number counts its element's sites in the structure's order.", "The gradient at Pd is what is left of large parts that cancel. In our repeats of gradients over 0.3 × 10²¹ V/m² that passed our other checks, our DFT code's and VASP's sizes differed by over a quarter at 3 of 36 sites of Pd and 12 of 55 of Pt."], "caution": "Some of these results are doubtful; see the notes after them.", "values": {"sites": {"Sr": {"Vzz_1e21_V_per_m2": 1.86, "asymmetry": 0.0, "isotope": "87Sr", "quadrupole_coupling_size_MHz": 13.7, "highest_NQR_line_MHz": 2.29}, "Pd": {"Vzz_1e21_V_per_m2": 1.41, "asymmetry": 0.0, "isotope": "105Pd", "quadrupole_coupling_size_MHz": 22.5, "highest_NQR_line_MHz": 6.74}, "Zn1": {"Vzz_1e21_V_per_m2": 0.65, "asymmetry": 0.0, "Vzz_axis": "along c (towards a neighbouring Zn)", "isotope": "67Zn", "quadrupole_coupling_size_MHz": 1.92, "highest_NQR_line_MHz": 0.575}, "Zn2": {"Vzz_1e21_V_per_m2": 2.51, "asymmetry": 0.6, "Vzz_axis": "at right angles to c", "isotope": "67Zn", "quadrupole_coupling_size_MHz": 7.41, "highest_NQR_line_MHz": 2.1}}}, "structure": {"cell": {"a": 4.363, "c": 7.917}, "sites": [["Sr", "1a", 0, 0, 0], ["Pd", "1b", 0, 0, 0.5], ["Zn", "2h", 0.5, 0.5, 0.1593], ["Zn", "4i", 0, 0.5, 0.3313]], "relaxed_in": "r²SCAN", "starting_structure": "a calculated one from the Alexandria database"}, "ground_state": {"method": "r²SCAN", "program": "our DFT code", "energy_above_hull_meV_per_atom": 117, "magnetic_order": "none"}, "notes_on_the_results": {"notes": ["At Sr and Pd, a coarser mesh of k-points may change the gradient by up to a quarter, or by 0.04 × 10²¹ V/m² where it is small."]}, "run_times": {"this_property": ["Our DFT code, r²SCAN single point with electric field gradients (8 atoms, 2,700 k-points): 15 s on 16 vCPUs (AMD EPYC).", "Our DFT code, r²SCAN single point with electric field gradients (8 atoms, 1,210 k-points): 38 s on 4 vCPUs (Intel Xeon).", "Together these used 6.5 vCPU-minutes."]}}